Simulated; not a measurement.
{"property": "core-level binding energies and their shifts (XPS)", "surface": "bare C54-TiSi₂(001)", "species": "pyrrole (pyrrole), adsorbed whole. Its N is bonded to 1 Ti of the surface; 2 of its C are each bonded to 1 Si of the surface.", "structure_from": "r²SCAN+rVV10 in our DFT code relaxed it, after a search with a learned potential. It's the lowest structure found in which the adsorbate stays whole, and its reactions, which may lead lower, weren't searched for. In that functional it lies at -1.33 eV from the clean slab and the free adsorbate.", "series": ["Core levels after adsorption of aromatic rings on bare C54-TiSi₂(001), changing the ring", "Core levels after adsorption of pyrrole on bare silicides and aluminides, changing the compound"], "slab": "The slab was cut from the bulk crystal, with 4 atomic layers. The lowest 2 are held at the bulk's places. Here its cell has 32 Ti, 64 Si, 4 C, N and 5 H in all, on 1.57 nm², which makes 0.64 of the added species per nm². This four-layer slab takes a slight (2×1) distortion, which is calculated and not a measured one. The clean face is metastable, as a rearranged form of a slab of 96 atoms lies about 1.1 eV lower in r²SCAN+rVV10.", "definition": "A binding energy is the energy that takes one electron out of that atom's core shell, with the other electrons relaxed and the nuclei held, as in the main line of an X-ray photoelectron spectrum (XPS). It counts from the Fermi level. For a shift from a gas, the clean face's work function is added. A shift is this line less the other, so that a positive one is a higher binding energy. Its initial-state part is the change in the depth of the shell's Kohn–Sham level without a hole, and its final-state part is the rest, which is negative where the hole is better screened. Satellites, multiplets and vibrations are left out.", "method": "Plane-wave PAW DFT in VASP 6.6.1, in r²SCAN, RPBE and PBEsol, all on that one structure, with a cutoff of 450 eV, real-space projectors, Gaussian smearing of 0.15 eV, a Γ-centred 3×3 mesh, and the Coulomb kernel cut off across the vacuum. The PAW files are Ti_sv, Si_GW, C, N_GW and H. Each energy is the difference of two self-consistent total energies, with and without the hole (ΔSCF). The hole is spherical and has no spin, and the rest of the core is frozen. The runs have no spin. The electron goes to the Fermi level. Our own classical correction, for a charge and its mirror image with the calculated dipole, takes out the repulsion of the hole's periodic images. Charges are Bader's, from critic2, and count the hole's own. They're only a rough guide to a shift, since a hole makes its atom's basin swell, and the border between two atoms of one element moves easily. So a species' gain of Bader electrons overstates what the hole draws from the slab, most of all where its atom is bonded to the surface. A bond here is a distance within about 0.4 Å of the sum of two covalent radii.", "scale": "The calculation gives only differences, so each functional is made to match one measured line of each element, which no shift depends on: N 1s at 405.52 eV in NH3 gas (as given by Jana and Herbert, 2023); C 1s at 290.84 eV in CH4 gas (as given by Wang and Chong, 2025); Ti 2p3/2 at 453.8 eV from the Fermi level in titanium (as given by the X-Ray Data Booklet); Si 2p3/2 at 107.1 eV in SiH4 gas (our estimate from the 107.3 eV that Ozaki et al., 2016 give for Si 2p, which we take for the doublet's centre).", "known_errors": "Our lab check was on faces of metals, clean and with atoms or small molecules. r²SCAN missed 19 measured shifts of the substrate's own top atoms by 0.07 eV on average, or 20% of their mean size (RPBE by 0.06 eV and PBEsol by 0.06 eV), and by 0.1 at most, and had the right sign in 15 of the 15 of 0.2 eV or more. It missed 34 binding energies by 0.20 eV on average, or 0.05% (RPBE by 0.26 eV and PBEsol by 0.27 eV), and by 0.7 at most. In a change of those from one species or surface to another it missed by 0.29 eV, or 23% of the changes' mean size. That met our own marks. It had no case like this one, with such a species on this sort of substrate, so these values' errors may be larger. The scale of Ti is set in a metallic crystal, and carries over to other materials less well. On such scales r²SCAN's binding energies of gases were off from measurements by -0.1 to +0.1 eV for Sn, -1.2 to -0.3 eV for Ti, -1.1 to -0.3 eV for Cr, +0.3 to +0.4 eV for Fe and +0.2 to +0.9 eV for Co (at most 0.3%), and no other element was tested. A distance between such a line and another element's has that error too, and shifts between like compounds should be surer. On the molecules by which we chose the PAW files, r²SCAN's shifts differed on average from those of all-electron PySCF, whose whole core relaxes, by 0.04 eV for N (1%; 8 molecules; 0.02 eV in the final-state part alone), 0.05 eV for C (1%; 10 molecules; 0.03 eV in the final-state part alone), 0.09 eV for Ti (3%; 3 molecules; 0.10 eV in the final-state part alone) and 0.18 eV for Si (7%; 6 molecules; 0.11 eV in the final-state part alone). In tests on Al, Cu or Ru, a line moved by 0.02 eV on average and 0.07 at most with the holes twice as far apart, at the same coverage (6 holes, in PBEsol); by 0.01 eV on average and 0.02 at most with a finer k-mesh (6 holes, in PBEsol); by 0.04 eV on average and 0.14 at most with a cutoff of 600 eV and exact projectors (6 holes, in r²SCAN). At the top of a tall species the holes' distance moved one by 0.11 eV. No thicker slab of a metal was tested. No shift of a surface species from a free molecule was checked against measurements, and such a one also has the error of the face's vacuum level. The lines are for this coverage, and include the field of the species in the other cells. In three PBEsol tests outside metals, a quarter of the coverage moved a line by 0.14 to 0.37 eV, or 14 to 27% of the species' change to the vacuum level. A line also depends on its structure: bonds 0.02 Å shorter moved one molecule's Hf 4f by 0.22 eV.", "substrate": {"about": "Its own lines are of a hole in a supercell of 108 atoms of the bulk crystal, at the slab's calculated lattice. The scales' crystals have lattices of their own, so even a pure metal's line can differ a little from the one that sets its scale.", "binding_energy_eV": {"Ti 2p3/2": {"r²SCAN": 453.35, "RPBE": 453.39, "PBEsol": 453.36}, "Si 2p3/2": {"r²SCAN": 98.97, "RPBE": 99.08, "PBEsol": 99.16}}, "clean_face's_work_function_eV": {"r²SCAN": 3.76, "RPBE": 3.66, "PBEsol": 3.84}, "work_function_with_the_species_in_r²SCAN_eV": 3.43}, "lines": [{"line": "N 1s", "atom": "N1", "which_is": "N in pyrrole, bonded to H and 2 C, and to Ti of the surface", "atoms_like_it_with_itself": 1, "bond_lengths_ang": {"H": [1.02], "C": [1.44, 1.51], "surface Ti": [2.24]}, "height_over_the_clean_face's_outermost_heavy_atom_ang": 2.1, "binding_energy_eV": {"r²SCAN": 400.17, "RPBE": 400.15, "PBEsol": 400.24}, "shifts": [{"from": "free pyrrole's N bonded to H and 2 C", "eV": {"r²SCAN": -2.24, "RPBE": -2.28, "PBEsol": -2.16}, "initial-state_part_in_r²SCAN_eV": 0.42, "final-state_part_in_r²SCAN_eV": -2.66}], "in_r²SCAN": {"bader_charge_without_and_with_the_hole_e": [-1.25, -1.22], "species'_gain_of_bader_electrons_with_the_hole": 0.51, "correction_for_the_hole's_images_already_included_eV": -0.01}}, {"line": "C 1s", "atom": "C2", "which_is": "C in pyrrole, bonded to H, N and C, and to Si of the surface", "atoms_like_it_with_itself": 1, "bond_lengths_ang": {"H": [1.1], "N": [1.51], "C": [1.53], "surface Si": [1.96]}, "height_over_the_clean_face's_outermost_heavy_atom_ang": 1.9, "binding_energy_eV": {"r²SCAN": 285.18, "RPBE": 285.18, "PBEsol": 285.28}, "shifts": [{"from": "free pyrrole's C bonded to H, N and C", "eV": {"r²SCAN": -1.82, "RPBE": -1.83, "PBEsol": -1.71}, "initial-state_part_in_r²SCAN_eV": 0.84, "final-state_part_in_r²SCAN_eV": -2.66}], "in_r²SCAN": {"bader_charge_without_and_with_the_hole_e": [-0.28, -0.93], "species'_gain_of_bader_electrons_with_the_hole": 0.53, "correction_for_the_hole's_images_already_included_eV": -0.01}}, {"line": "C 1s", "atom": "C3", "which_is": "C in pyrrole, bonded to H and 2 C, and to Si of the surface", "atoms_like_it_with_itself": 1, "bond_lengths_ang": {"H": [1.1], "C": [1.49, 1.53], "surface Si": [2.02]}, "height_over_the_clean_face's_outermost_heavy_atom_ang": 1.9, "binding_energy_eV": {"r²SCAN": 284.6, "RPBE": 284.6, "PBEsol": 284.7}, "shifts": [{"from": "free pyrrole's C bonded to H and 2 C", "eV": {"r²SCAN": -1.53, "RPBE": -1.55, "PBEsol": -1.44}, "initial-state_part_in_r²SCAN_eV": 1.31, "final-state_part_in_r²SCAN_eV": -2.84}], "in_r²SCAN": {"bader_charge_without_and_with_the_hole_e": [-0.55, -1.27], "species'_gain_of_bader_electrons_with_the_hole": 0.53, "correction_for_the_hole's_images_already_included_eV": -0.01}}, {"line": "C 1s", "atom": "C4", "which_is": "C in pyrrole, bonded to H, C and N", "atoms_like_it_with_itself": 1, "bond_lengths_ang": {"H": [1.08], "C": [1.34], "N": [1.44]}, "height_over_the_clean_face's_outermost_heavy_atom_ang": 3.0, "binding_energy_eV": {"r²SCAN": 285.21, "RPBE": 285.14, "PBEsol": 285.23}, "shifts": [{"from": "free pyrrole's C bonded to H, N and C", "eV": {"r²SCAN": -1.79, "RPBE": -1.87, "PBEsol": -1.77}, "initial-state_part_in_r²SCAN_eV": 0.89, "final-state_part_in_r²SCAN_eV": -2.68}], "in_r²SCAN": {"bader_charge_without_and_with_the_hole_e": [0.2, -0.9], "species'_gain_of_bader_electrons_with_the_hole": 0.66, "correction_for_the_hole's_images_already_included_eV": -0.01}}, {"line": "C 1s", "atom": "C5", "which_is": "C in pyrrole, bonded to H and 2 C", "atoms_like_it_with_itself": 1, "bond_lengths_ang": {"H": [1.08], "C": [1.34, 1.49]}, "height_over_the_clean_face's_outermost_heavy_atom_ang": 2.9, "binding_energy_eV": {"r²SCAN": 284.58, "RPBE": 284.52, "PBEsol": 284.6}, "shifts": [{"from": "free pyrrole's C bonded to H and 2 C", "eV": {"r²SCAN": -1.55, "RPBE": -1.64, "PBEsol": -1.54}, "initial-state_part_in_r²SCAN_eV": 1.15, "final-state_part_in_r²SCAN_eV": -2.7}], "in_r²SCAN": {"bader_charge_without_and_with_the_hole_e": [0.08, -1.25], "species'_gain_of_bader_electrons_with_the_hole": 0.68, "correction_for_the_hole's_images_already_included_eV": -0.01}}, {"line": "Ti 2p3/2", "atom": "Ti6", "which_is": "surface Ti bonded to 8 Si, and to N of the species", "atoms_like_it_with_itself": 1, "bond_lengths_ang": {"Si": "2.58 to 3.06", "species N": [2.24]}, "height_over_the_clean_face's_outermost_heavy_atom_ang": 0.0, "binding_energy_eV": {"r²SCAN": 453.91, "RPBE": 453.9, "PBEsol": 453.86}, "shifts": [{"from": "the substrate's own line", "eV": {"r²SCAN": 0.56, "RPBE": 0.51, "PBEsol": 0.5}, "initial-state_part_in_r²SCAN_eV": 0.86, "final-state_part_in_r²SCAN_eV": -0.3}], "in_r²SCAN": {"bader_charge_without_and_with_the_hole_e": [1.32, 0.92], "correction_for_the_hole's_images_already_included_eV": 0.0}}, {"line": "Si 2p3/2", "atom": "Si7", "which_is": "surface Si bonded to 2 Si and 4 Ti, and to C of the species", "atoms_like_it_with_itself": 1, "bond_lengths_ang": {"Si": [2.5, 2.58], "Ti": [2.64, 2.66, 2.85, 2.98], "species C": [1.96]}, "height_over_the_clean_face's_outermost_heavy_atom_ang": 0.1, "binding_energy_eV": {"r²SCAN": 99.27, "RPBE": 99.35, "PBEsol": 99.43}, "shifts": [{"from": "the substrate's own line", "eV": {"r²SCAN": 0.3, "RPBE": 0.27, "PBEsol": 0.28}, "initial-state_part_in_r²SCAN_eV": 0.25, "final-state_part_in_r²SCAN_eV": 0.05}], "in_r²SCAN": {"bader_charge_without_and_with_the_hole_e": [0.15, -0.55], "correction_for_the_hole's_images_already_included_eV": 0.0}}, {"line": "Si 2p3/2", "atom": "Si8", "which_is": "surface Si bonded to 3 Si and 4 Ti, and to C of the species", "atoms_like_it_with_itself": 1, "bond_lengths_ang": {"Si": [2.53, 2.58, 2.59], "Ti": [2.66, 2.66, 2.74, 3.06], "species C": [2.02]}, "height_over_the_clean_face's_outermost_heavy_atom_ang": 0.1, "binding_energy_eV": {"r²SCAN": 99.29, "RPBE": 99.37, "PBEsol": 99.46}, "shifts": [{"from": "the substrate's own line", "eV": {"r²SCAN": 0.31, "RPBE": 0.3, "PBEsol": 0.3}, "initial-state_part_in_r²SCAN_eV": 0.3, "final-state_part_in_r²SCAN_eV": 0.01}], "in_r²SCAN": {"bader_charge_without_and_with_the_hole_e": [0.08, -0.65], "correction_for_the_hole's_images_already_included_eV": 0.0}}], "agreement_of_the_functionals": {"shifts_whose_sign_they_agree_on": 8, "shifts_whose_sign_they_disagree_on": 0, "their_mean_span": "0.08 eV, or 6% of the shifts' mean size"}, "clean_face's_top_atoms'_binding_energies_in_r²SCAN_eV": ["Si bonded to 2 Si and 4 Ti, 0.1 Å deep: 99.04", "Ti bonded to 8 Si, 0.1 Å deep: 453.74", "Ti bonded to 10 Si, 2.2 Å deep: 453.35", "Ti bonded to 10 Si, 2.1 Å deep: 453.68", "Si bonded to 2 Si and 5 Ti, 2.2 Å deep: 99.11"], "structure": {"about": "In Å, with z along the outward normal. The atoms with lines are numbered, and the rest of the species and the slab's nearest atoms follow.", "cell_ang": [[12.547, 0.0, 0.0], [-1.763, 12.492, 0.0], [0.0, 0.0, 20.0]], "atoms": ["N1 0.00 0.00 0.00", "C2 1.48 0.13 -0.26", "C3 1.65 1.65 -0.19", "C4 -0.33 1.11 0.85", "C5 0.61 2.06 0.79", "Ti6 -0.80 0.02 -2.09", "Si7 1.98 -0.57 -2.02", "Si8 1.15 2.39 -2.01", "H 2.67 1.96 0.10", "H 0.55 3.03 1.26", "H -1.29 1.12 1.35", "H -0.24 -0.90 0.40", "H 2.03 -0.37 0.55", "Si 4.47 -0.73 -2.18", "Si -1.37 2.55 -2.21", "Ti 3.81 1.78 -2.19", "Si 2.37 -1.69 -4.31", "Si -0.23 -1.22 -4.28", "Si 2.79 4.36 -2.16", "Si 0.67 3.47 -4.31", "Si -1.18 1.37 -4.31", "Ti 1.53 0.90 -4.17", "Si 0.26 -2.58 -2.16", "Ti 0.12 4.83 -2.22", "Ti 2.95 -3.04 -2.22", "Si -2.62 -1.91 -2.14", "Si -3.47 0.51 -2.15", "Si 3.28 3.03 -4.31", "Ti -2.97 -0.68 -4.35", "Si 4.24 0.40 -4.32"]}, "run_times": ["the ground state of a slab in VASP, in PBEsol and then RPBE and then r²SCAN (106 atoms): 3,582 s on 16 vCPUs (AMD EPYC).", "a core hole of a slab in VASP, in PBEsol and then RPBE and then r²SCAN, 8 runs (106 atoms): 2,033 to 4,114 s each on 16 vCPUs (AMD EPYC)."]}